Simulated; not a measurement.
{"formula": "CdGeI4", "space_group": "C2/m", "property": "one free layer's structure and bands, and the energy to peel it off the crystal", "method": {"name": "r²SCAN+rVV10, with HSE06 for the gap that is marked so", "program": "dft", "known_error": "In our tests its exfoliation energies lay within the wide scatter of measurements for three crystals and 35% under the one measurement for a fourth, the gaps of 11 monolayers were on average a fifth narrower than tunnelling spectra give on a substrate (which itself narrows them), and the ionisation energies of three dichalcogenides were within 0.15 eV of the usual values on a substrate, so that with the narrow gaps their affinities came out 0.4 to 0.6 eV too large, while wide-gap BN's ionisation energy was 1.5 eV too small. Those tests were all without HSE06."}, "notes": ["Here k is in the reciprocal vectors of the layer's cell.", "The layer's other figures leave out spin–orbit coupling.", "The shortest contact between the crystal's layers is I–I.", "The layer was relaxed with about 14 Å of vacuum between its images, keeping its symmetry, and wasn't tested for distortions or unstable vibrations. Its cell is converged to about 0.3% by its stress, with any steps made between relaxations in fixed cells.", "The space group and the ground state are the bulk crystal's, as are the sizes of the errors in the later notes, though their warnings about the method hold for the layer too.", "The remaining notes are on the crystal's structure and ground state.", "The gap of a halide in r²SCAN+rVV10 is typically 25 to 35% too narrow, by our tests."], "caution": "Some of these results are doubtful; see the notes after them.", "structure": {"free_layer": {"layer_group_in_its_standard_setting": "p2/m11", "cell": {"a": 4.237, "b": 7.322, "gamma": 90.0}, "columns": ["element", "x", "y", "height_Å"], "atoms": [["Cd", 0.0, 0.0, 0.0], ["Ge", 0.5, 0.5, 0.0], ["I", 0.0, 0.3336, -1.748], ["I", 0.5, 0.8347, -1.736], ["I", 0.5, 0.1653, 1.736], ["I", 0.0, 0.6664, 1.748]], "relaxed_in": "r²SCAN+rVV10"}, "bulk_crystal": {"cell": {"a": 15.664, "b": 4.237, "c": 7.322, "beta": 118.11}, "sites": [["Cd", "2a", 0, 0, 0], ["Ge", "2d", 0, 0.5, 0.5], ["I", "4i", 0.1263, 0, 0.7932], ["I", "4i", 0.3745, 0, 0.7083]], "relaxed_in": "r²SCAN+rVV10", "starting_structure": "a calculated one, made by putting other elements into a structure from the Materials Project or the Crystallography Open Database and relaxing it with the learned potential PET-OMat"}}, "values": {"exfoliation_energy_meV_per_Å2": 13.0, "exfoliation_energy_meV_per_atom": 67, "layer_band_gap_eV": 2.34, "layer_gap_is_direct": false, "layer_least_direct_gap_eV": 2.68, "layer_valence_top_at": "a point near k = (0.15, 0.5)", "layer_conduction_bottom_at": "S", "layer_band_gap_hse06_eV": 2.81, "layer_band_gap_with_spin_orbit_eV": 2.29, "layer_ionisation_energy_eV": 6.1, "layer_electron_affinity_eV": 3.77, "layer_magnetic_order": "none", "layer_thickness_between_outermost_nuclei_Å": 3.5, "layer_strain_when_freed_percent": 0.0, "layer_spacing_in_the_crystal_Å": 6.91, "shortest_contact_between_layers_Å": 4.2}, "ground_state": {"method": "r²SCAN+rVV10", "program": "dft", "energy_above_hull_meV_per_atom": 5, "magnetic_order": "none"}, "notes_on_the_results": {"notes": ["Where the edges lie is less sure than the gap, since other valleys may come close.", "In HSE06, by the DFT code, at the same positions and without spin–orbit coupling, the layer's gap is 2.81 eV, indirect by 0.35 eV. The crystal's gap in HSE06 is 2.68 eV.", "In the DFT code's r²SCAN+rVV10, the layer's gap is 2.29 eV with spin–orbit coupling and 2.34 eV without."]}, "run_times": {"this_property": ["r²SCAN+rVV10 single point, 10 runs (6 atoms): from 7 s to 18 s (both of those: 96 k-points) on 4 vCPUs, summing to 2.2 min.", "r²SCAN+rVV10 relaxation in a fixed cell, 3 runs (6 atoms, 24 k-points, cell with vacuum): from 25 s (4 steps) to 46 s (3 steps) on 4 vCPUs (Intel Xeon), summing to 97 s.", "r²SCAN+rVV10 single point with band energies, 4 runs (6 atoms, cell with vacuum): from 7 s (16 k-points, bands at 100 k-points) to 11 s (24 k-points, bands at 100 k-points) on 16 vCPUs, summing to 36 s.", "HSE06 single point with band energies, 2 runs (6 atoms): 18 s (48 k-points, bands at 5 k-points) and 30 s (18 k-points, bands at 7 k-points, cell with vacuum) on 16 vCPUs (Intel Xeon).", "r²SCAN+rVV10+SOC single point with band energies (6 atoms, 12 k-points, bands at 14 k-points, cell with vacuum): 13 s on 16 vCPUs (Intel Xeon).", "Together these used 41 vCPU-minutes."]}}